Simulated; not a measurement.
{"formula": "BaIrAgGa2", "space_group": "P4/mmm", "property": "plasma frequency and Fermi velocity", "method": {"name": "r²SCAN", "program": "The DFT code and BoltzTraP2 26.3.1", "known_error": "In our tests on 28 metals, its plasma frequencies missed the measured ones by 13% in the median and were mostly too high, most of all in the magnets Fe and FeSn, at 1.7 and 2.6 times the measured."}, "notes": ["BoltzTraP2 interpolated the bands from 7350 irreducible k-points. The sums over the Fermi surface are at 300 K, without spin–orbit coupling. The plasma frequency is Drude's, unscreened. All electrons are taken to have one mean free path λ, which isn't calculated. Correlations that make electrons heavier are left out."], "structure": {"cell": {"a": 4.754, "c": 5.378}, "sites": [["Ba", "1a", 0, 0, 0], ["Ir", "1d", 0.5, 0.5, 0.5], ["Ag", "1c", 0.5, 0.5, 0], ["Ga", "2e", 0, 0.5, 0.5]], "relaxed_in": "r²SCAN", "starting_structure": "a calculated one from the Alexandria database"}, "values": {"plasma_frequency_eV": 2.73, "rms_fermi_velocity_1e5_m_per_s": 4.88, "resistivity_times_mean_free_path_1e-16_ohm_m2": 39.5, "lowest_plasma_frequency_eV": 2.2, "highest_plasma_frequency_eV": 2.96, "resistivity_times_mean_free_path_along_best_axis_1e-16_ohm_m2": 35.3, "resistivity_times_mean_free_path_along_worst_axis_1e-16_ohm_m2": 51.6}, "ground_state": {"method": "r²SCAN", "program": "dft", "energy_above_hull_meV_per_atom": 50, "magnetic_order": "none"}, "notes_on_the_results": {"notes": ["The plasma frequency is 2.96 eV in the ab plane and 2.20 along c, with a root mean square of 2.73. On their own k-mesh, these sums have 0.29 states per eV and atom at the Fermi level.", "The resistivity times λ is 35.3 × 10⁻¹⁶ Ω m² in the ab plane and 51.6 along c, with a harmonic mean of 39.5."]}, "run_times": {"this_property": ["r²SCAN single point with band energies, 7 runs (5 atoms, 320 k-points): from 14 s (bands at 70 k-points) to 23 s (bands at 320 k-points) on 4 vCPUs (AMD EPYC), summing to 2.2 min.", "r²SCAN single point with band energies, 7 runs (5 atoms, 320 k-points): from 6 s (bands at 405 k-points) to 21 s (bands at 2,450 k-points) on 16 vCPUs (AMD EPYC), summing to 99 s.", "BoltzTraP2, band interpolation and Boltzmann transport, 5 runs (5 atoms, 2 bands): from 7 s (165 irreducible k-points) to 59 s (2,625 irreducible k-points) on 4 vCPUs (Intel Xeon), summing to 1.7 min.", "BoltzTraP2, band interpolation and Boltzmann transport (5 atoms, 2 bands, 7,350 irreducible k-points): 5.0 min on 32 vCPUs (AMD EPYC).", "Together these used 3.4 vCPU-hours."]}}